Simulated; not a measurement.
{"formula": "Sc2O(TeO3)2", "space_group": "C2/c", "property": "Bader charges", "method": {"name": "r²SCAN, with Bader's analysis of the density", "program": "our DFT code", "known_error": "In our tests on over 100 crystals, our DFT code's and VASP's mean charges of an element differed by 0.01 e in the median, and by about 0.3 e at most, in perchlorates, where our DFT code's match a calculation with all the electrons."}, "notes": ["Sites are numbered by element in the order of the structure's list, and are given only where an element's atoms differ by 0.05 e or more.", "A Bader charge is not an oxidation state: in a salt it's usually smaller, and in an alloy it also counts how the atoms share the space.", "Our own script averages the atoms' charges, and gives any maximum of the density on a bond between two like atoms of a non-metal or metalloid to those atoms.", "The values leave out spin–orbit coupling.", "The remaining notes are on the crystal's structure and ground state.", "The gap in r²SCAN is typically 20 to 30% too narrow, by our tests."], "values": {"mean_charges_e": {"Sc": 2.13, "Te": 2.36, "O": -1.28}, "charges_of_unlike_sites_e": {"O1": -1.3, "O2": -1.31, "O3": -1.22, "O4": -1.3}, "mean_basin_volumes_Å3": {"Sc": 8.8, "Te": 19.1, "O": 15.7}}, "structure": {"cell": {"a": 9.273, "b": 8.039, "c": 9.933, "beta": 115.13}, "sites": [["Sc", "8f", 0.131, 0.0734, 0.4396], ["Te", "8f", 0.2154, 0.2549, 0.8009], ["O", "4e", 0, 0.9455, 0.25], ["O", "8f", 0.0992, 0.118, 0.0732], ["O", "8f", 0.1942, 0.4296, 0.0786], ["O", "8f", 0.2209, 0.2846, 0.3563]], "relaxed_in": "r²SCAN", "starting_structure": "a calculated one from the Alexandria database"}, "ground_state": {"method": "r²SCAN", "program": "our DFT code", "energy_above_hull_meV_per_atom": 80, "magnetic_order": "none"}, "run_times": {"this_property": ["Our DFT code, r²SCAN single point with Bader charges (22 atoms, 128 k-points): 14 s on 16 vCPUs (AMD EPYC)."]}}